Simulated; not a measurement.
{"formula": "K2YPuS4", "space_group": "P2/m", "property": "magnetic ordering temperature, exchange couplings and magnons", "method": {"name": "r²SCAN+rVV10 fit to collinear orders' energies, with a classical Monte Carlo", "program": "The DFT code and UppASD 6.0.2", "known_error": "Our tests had too few crystals with such spins to give its error."}, "notes": ["These values belong to the calculated collinear order, which may well not be the real one, and another order would have others.", "The couplings are from the energies of collinear orders, with the relaxed crystal held. 16 runs were made, in cells of up to 32 atoms. The k-meshes have 24 to 48 points.", "The Curie–Weiss temperature is much rougher than an ordering temperature, and can have the wrong sign where couplings compete.", "With the same couplings, quantum spins S would have mean-field and Curie–Weiss temperatures (S + 1)/S times as large as these classical ones.", "The remaining notes are on the crystal's structure and ground state.", "A partly filled 5f shell has several states in r²SCAN, and a calculation can end in one that is up to 0.1 eV per atom above the lowest, with another gap and another ranking of the magnetic orders.", "r²SCAN puts the filled 5f levels of plutonium too high and the empty ones too low, so the real gap may be much wider than r²SCAN's.", "r²SCAN+rVV10 can choose the wrong magnetic order, or give one to a crystal that really has none."], "caution": "Some of these results are doubtful; see the notes after them.", "values": {"curie_temperature_K": null}, "structure": {"cell": {"a": 7.053, "b": 4.094, "c": 7.621, "beta": 108}, "sites": [["K", "1a", 0, 0, 0], ["K", "1e", 0.5, 0.5, 0], ["Y", "1f", 0, 0.5, 0.5], ["Pu", "1g", 0.5, 0, 0.5], ["S", "2m", 0.2306, 0, 0.7047], ["S", "2n", 0.2602, 0.5, 0.2942]], "relaxed_in": "r²SCAN+rVV10", "starting_structure": "a calculated one from the Alexandria database"}, "ground_state": {"method": "r²SCAN+rVV10", "program": "dft", "energy_above_hull_meV_per_atom": 2, "magnetic_order": "ferromagnetic", "kind_of_order_is_decided_in_this_method": false}, "notes_on_the_results": {"notes": ["Because of the f moments of Pu, none of the figures below is given as a value.", "They are fitted to E = −Σ J e·e over pairs of unit vectors, so a positive J favours parallel spins. There are 5 couplings, out to 8.2 Å, which take in those of longer bonds. Of the couplings, 1 is too small to tell from none, and taken as none. The fit misses the energies by 0.07 meV per spin, where those energies span 5.0 meV per spin. So large a misfit could hide weak couplings that matter, so the results are rough. The spins are Pu 5.0 μB, by the orders' net moments. Spin–orbit coupling is left out, and the functional describes the f moments of Pu badly, so what follows may be far from the truth. One of the orders lies 4.2 meV per spin below the calculated order.", "The chief couplings in meV, each with the first atom's number of such neighbours: Pu–Pu +0.12 (2 at 4.09 Å), −0.08 (2 at 7.05 Å), +0.16 (4 at 8.15 Å), −2.18 (2 at 8.19 Å).", "All of one atom's couplings add up to: Pu −3.65 meV.", "Cooled in UppASD, the model ends in a spiral or canted state, 4.1 meV per spin below this order. In that state the Pu–Pu pairs at 8.15 Å that are parallel in this order have a mean cosine of 0.00, and the Pu–Pu pairs at 8.19 Å that are parallel in this order have a mean cosine of −1.00.", "In a classical Monte Carlo (UppASD) the cooled state orders at 2.2 K, against 17 K in mean field. That state isn't the collinear order that was calculated. In two directions or three the order has next to no stiffness against a slow twist, since its couplings are weak there, or cancel. The Monte Carlo's figure then rests on what little holds the order together, and on the shape of the sample that was simulated, so it isn't given as a value. Whether and where the real crystal orders would also depend on quantum fluctuations and on the anisotropy, which is left out. The Curie–Weiss temperature is −14 K for these classical spins.", "The remaining notes are on the crystal's structure and ground state.", "The ground state's moments on plutonium are the spins alone, without the orbital moments that spin–orbit coupling brings. The real moments on plutonium, and their order, may be quite different, or they may vanish.", "The magnetic order is undecided, since the lowest states are too close to rank with confidence."]}, "run_times": {"this_property": ["r²SCAN+rVV10 single point, 16 runs (spin-polarised): from 23 s (16 atoms, 48 k-points) to 5.2 min (32 atoms, 24 k-points) on 16 vCPUs (Intel Xeon), summing to 24 min.", "UppASD, classical Heisenberg Monte Carlo temperature scan with the model's ground state (1 spin and 5 couplings per cell, supercells of some thousands of spins): 36 s on 16 vCPUs (AMD EPYC).", "Together these used 6.6 vCPU-hours."]}}